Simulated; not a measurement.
{"formula": "C12H4B2Br2Cl4", "space_group": "C2/c", "property": "refractive index and optical absorption", "method": {"name": "r²SCAN+rVV10 by independent particles, moved to HSE06's gap, without excitons, local fields, phonons or spin–orbit coupling", "program": "dft", "known_error": "In our tests on three crystals of molecules or rare-gas atoms the refractive index was 6 to 9% too high, partly because their relaxed cells are denser than the measured ones."}, "notes": ["Local fields, which are strong in a molecule or a molecular ion, would lower the index most along its bonds, and can halve the birefringence.", "The onsets rest on HSE06's gap, which is too narrow in such crystals, and leave out excitons, which lower a real edge and so take back much of that error, or reverse it. In our two tests, that gap lay 0.3 and 0.4 eV above the measured edge of absorption.", "Coordinates of k are in the reciprocal axes of the conventional cell.", "The remaining notes are on the crystal's structure and ground state.", "In a crystal of molecules, the gap in r²SCAN+rVV10 was typically 35 to 45% narrower than by G₀W₀ in our tests."], "structure": {"cell": {"a": 20.922, "b": 3.83, "c": 17.902, "beta": 103.2}, "sites": [["C", "8f", 0.0374, 0.1803, 0.0731], ["C", "8f", 0.0698, 0.1447, 0.0117], ["C", "8f", 0.0705, 0.3422, 0.1408], ["C", "8f", 0.1337, 0.271, 0.0213], ["C", "8f", 0.1345, 0.4624, 0.1497], ["C", "8f", 0.1663, 0.4256, 0.0896], ["H", "8f", 0.0467, 0.3741, 0.1882], ["H", "8f", 0.1594, 0.2477, 0.9753], ["B", "8f", 0.0332, 0.036, 0.4368], ["Br", "8f", 0.0763, 0.0769, 0.3526], ["Cl", "8f", 0.1732, 0.3484, 0.7348], ["Cl", "8f", 0.2456, 0.4297, 0.5989]], "relaxed_in": "r²SCAN+rVV10", "starting_structure": "a measured one from the Crystallography Open Database"}, "values": {"refractive_index_at_long_wavelengths": 2.01, "electronic_permittivity": 4.04, "refractive_index_at_589_nm": 2.15, "refractive_index_at_589_nm_by_polarisation": {"along b": 1.87, "at 21° from c": 2.23, "at 34° from a": 2.32}, "birefringence_at_long_wavelengths": 0.359, "birefringence_at_589_nm": 0.451, "abbe_number": null, "onset_of_direct_absorption_at_1_per_μm_eV": 3.22, "onset_above_band_gap_eV": 0.53, "onset_of_direct_absorption_at_10_per_μm_eV": 3.27, "direct_absorption_at_589_nm_per_μm": 0, "efficiency_of_an_ideal_solar_cell_0.5_μm_thick_by_direct_absorption_percent": 3.7}, "ground_state": {"method": "r²SCAN+rVV10", "program": "dft", "energy_above_hull_meV_per_atom": 272, "magnetic_order": "none"}, "notes_on_the_results": {"notes": ["Every transition is moved up by 0.59 eV, which makes the least direct gap 2.69 eV, as in HSE06. That is also its band gap.", "The transition across r²SCAN+rVV10's least direct gap, at the zone-boundary point k = (0.5, 0.5, 0), is forbidden or nearly so: its Kane energy 2|p|²/m is under 0.01 eV. The first transition at that point whose mean Kane energy is 1 eV or more lies 1.02 eV higher.", "Direct absorption that is under 1 per μm, but can still matter in a thick piece, begins at the least direct gap of 2.69 eV.", "Some polarisation reaches 1 per μm at 3.21 eV, and at 3.33 eV all of them do, a spread of 0.12 eV. The first polarisation lies at 3° from c and the last along b, 90° apart.", "Up to 10 eV, the mean ε₂, smoothed by 0.1 eV, has 5 peaks, of which the lowest in energy and the most prominent are 7.5 at 3.6 eV, 7.1 at 4.2 eV, 3.6 at 5.2 eV and 1.9 at 7.3 eV.", "The mean index rises by 0.1430 from 656 to 486 nm, for an Abbe number of 8.0, which doesn't count, since the crystal absorbs at or near those wavelengths.", "Sunlight (AM1.5G) offers 4.1 mA/cm² above the band gap of 2.69 eV, of which a film 500 nm thick on a mirror, with no reflection at its front, absorbs 1.7. With only the radiative loss of a perfect absorber with that gap, a film's efficiency would be 3.7%."]}, "run_times": {"this_property": ["HSE06 single point with band energies (48 atoms, 20 k-points, bands at 3 k-points): 2.1 min on 32 vCPUs (Intel Xeon).", "r²SCAN+rVV10 single point with independent-particle optics (48 atoms, 40 k-points, 20-point k-mesh for the optics, 247 bands, k·p interpolation between the k-points): 1.8 min on 16 vCPUs (Intel Xeon).", "r²SCAN+rVV10 single point with independent-particle optics (48 atoms, 40 k-points, 1 k-point for the optics, 69 empty bands): 21 s on 16 vCPUs (AMD EPYC).", "Together these used 1.7 vCPU-hours."]}}